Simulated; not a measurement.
{"formula": "Ca(SCN)2·2H2O", "space_group": "Pnma", "property": "Bader charges", "method": {"name": "r²SCAN+rVV10, with Bader's analysis of the density", "program": "our DFT code", "known_error": "In our tests on over 100 crystals, our DFT code's and VASP's mean charges of an element differed by 0.01 e in the median, and by about 0.3 e at most, in perchlorates, where our DFT code's match a calculation with all the electrons."}, "notes": ["A Bader charge is not an oxidation state: in a salt it's usually smaller, and in an alloy it also counts how the atoms share the space.", "Our own script averages the atoms' charges, and gives any maximum of the density on a bond between two like atoms of a non-metal or metalloid to those atoms.", "The remaining notes are on the crystal's structure and ground state.", "The gap in r²SCAN+rVV10 is typically 20 to 30% too narrow, by our tests."], "structure": {"cell": {"a": 12.594, "b": 7.725, "c": 7.245}, "sites": [["Ca", "4c", 0.0456, 0.25, 0.0387], ["C", "4c", 0.1135, 0.25, 0.5727], ["C", "4c", 0.3679, 0.25, 0.0826], ["O", "8d", 0.103, 0.5523, 0.0662], ["N", "4c", 0.0644, 0.25, 0.7101], ["N", "4c", 0.4268, 0.25, 0.2074], ["H", "8d", 0.124, 0.5836, 0.1921], ["H", "8d", 0.1664, 0.5793, -0.0069], ["S", "4c", 0.1872, 0.25, 0.3868], ["S", "4c", 0.2823, 0.25, 0.9128]], "relaxed_in": "r²SCAN+rVV10", "starting_structure": "a measured one from the Crystallography Open Database"}, "values": {"mean_charges_e": {"Ca": 1.65, "C": 0.58, "O": -1.26, "N": -1.44, "H": 0.61, "S": 0.08}, "mean_basin_volumes_Å3": {"Ca": 12.2, "C": 11.3, "O": 16.3, "N": 21.0, "H": 2.3, "S": 27.7}}, "ground_state": {"method": "r²SCAN+rVV10", "program": "our DFT code", "energy_above_hull_meV_per_atom": 145, "magnetic_order": "none"}, "run_times": {"this_property": ["Our DFT code, r²SCAN+rVV10 single point with Bader charges (52 atoms, 75 k-points): 30 s on 16 vCPUs (AMD EPYC)."]}}